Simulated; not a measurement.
{"title": "A matched pair for the selective deposition of Mo: MoO₂Cl₂, with aniline as the inhibitor, on Mo(110) and on HfO₂", "precursor": "MoO₂Cl₂ [dichlorodioxomolybdenum]", "inhibitor": "aniline", "co-reactant": "H₂ [hydrogen]", "series": ["Selective deposition: MoO₂Cl₂ [dichlorodioxomolybdenum], after aniline, on two surfaces. The first is each member in turn, and the second is amorphous HfO₂ with 6.7 OH per nm²", "Selective deposition: each precursor, after aniline, on two surfaces. The first is bare Mo(110), and the second is amorphous HfO₂ with 6.7 OH per nm²", "Selective deposition: MoO₂Cl₂ [dichlorodioxomolybdenum], after each inhibitor, on two surfaces. The first is bare Mo(110), and the second is amorphous HfO₂ with 6.7 OH per nm²", "Selective deposition: MoO₂Cl₂ [dichlorodioxomolybdenum], after aniline, on two surfaces. The first is bare Mo(110), and the second is each member in turn"], "method": "Plane-wave PAW DFT, on periodic slabs. Learned potentials quenched any glass and proposed the poses and paths, and r²SCAN+rVV10 refined the lowest, so it gives the structures, bond lengths and charges. The other functionals' energies are single points on those structures, with hybrids only where the slab has a gap. A lower pose or path may exist, and only a few sorts of first reaction were searched. On a layer those were up to three sorts at what is left of the surface, and one attack on the inhibitor.", "known_errors": "Such calculations failed our test of whether they predict a measured selectivity. A kinetic rule, which we fixed beforehand, turned their energies into a call of growth on one surface, on the other, or with no selectivity. It was right for 22 of 50 published cases (44%), where always saying “no selectivity” is right for 25. Of the 25 selective cases it got 6 and had 3 backwards, and it called 9 of the other 25 selective. Where all the functionals agreed it was right for 19 of 38. On 24 further cases it got 11, as does that same guess. This tests the slabs, the energies and that rule together, and says nothing of any one energy's accuracy. The simpler comparisons of rates that are given here weren't tested themselves, and neither they nor the methods' agreement should be read as a forecast of whether or where a film grows. Each surface is one small, ideal patch, which is taken to stay as it is. A rate is that of the most reactive site that was found, however scarce, so a face with few such sites can seem as reactive as one with many. Steps, grain boundaries, dirt, later reactions, the precursor's decomposition in the gas and the growth of nuclei are left out, so a ratio of first steps' rates isn't a film's selectivity. This method's transition states missed our check against measurements: r²SCAN+rVV10 put 18 of 19, mostly of small molecules on silicon and metals, lower against the gas than experiments do, and was off by 0.38 eV on average (76% of their mean size, or 3.7 decades in a rate at 250 °C), and rev-vdW-DF2 by 0.30 eV (59%). A second check judged r²SCAN+rVV10's mean errors by pass marks that we fixed beforehand. Its measurements are mostly of small molecules, and its desorptions mostly of weakly bound ones, near 200 K. The 55 free-energy barriers to desorption from metals were 22% off, mostly too high, which passes, but is no better than guessing one value for all (rev-vdW-DF2 was 30% off, mostly too low, and misses). Without Au and Ag r²SCAN+rVV10's error is 32%, which would miss. The 31 on bare oxides and graphite were 18% off, which passes (rev-vdW-DF2 was 29% off, and misses). The 20 prefactors of desorption were 1.5 decades off, mostly too high, which only just passes, but is no better than guessing one value for all. The 16 free-energy barriers to a first reaction on metals were 26% off, mostly too low, which misses (rev-vdW-DF2 was 26% off, mostly too low, and misses). The 14 free-energy barriers to a layer's decomposition on metals were 51% off, mostly too high, which misses, and is no better than guessing one value for all (rev-vdW-DF2 was 50% off, and misses). The worst was four times too high, in a perfect layer that left its fragments no free site, and 3 more layers gave no value. The 10 chances that a precursor reacts at a collision were 4.2 decades off, too high in 8, which misses, and is no better than guessing one value for all (rev-vdW-DF2 was 4.0 decades off, too high in 8, and misses). About half of those references are our estimates from the dose that saturates a face, whereas the calculation is for its best site. The 12 chances that H₂ or CH₄ reacts at a collision with a metal were 1.6 decades off, too high in 12, which passes (rev-vdW-DF2 was 1.0 decades off, too high in 10, and passes). The 43 full layers' densities were 27% off, which misses. On metals the outcome was right for 42 of 43 molecules that react on heating, and 18 of 27 that leave whole, which misses. Another 5 of its slowest cases hadn't ended. No rate was checked for a precursor of Mo, Ru or Hf, on a native oxide, or for any precursor on a layer.", "definitions": "Energies are electronic ones, in eV, with no zero-point term. A binding energy, a top and a reaction energy count from the surface and the molecule apart, and are negative where they lie lower. A reaction's top is its highest saddle, or what stands in for one, and its products may lie higher still. Its barrier is that top above the whole molecule's bound state, as it's given. No barrier was searched between that state and the gas or a path's start, so the desorption barrier is taken as the binding's size. A reaction's values are those of the site where its path was followed, and its product may lie lower at another. A table of the fastest reaction's rates takes each method's own fastest at each temperature. But on a layer each reaction's way in from the gas was followed too, and gives the top where it's the harder step. A layer's loss counts from the intact layer, with any co-reactant apart. It's that of one of the better-held molecules, so a weaker one may go sooner, and the last ones later. A method that has no value for it is given r²SCAN+rVV10's in the fates. Those and the uptakes are a freshly dosed layer's, before any co-reactant. A star marks what is bound to the surface, and ·H a molecule or ligand that has taken up a hydrogen.", "rates": {"about": "Rates are by transition-state theory, from each named method's energies on r²SCAN+rVV10's structures, with a value for each temperature. The spread is the range of the methods' logarithms. rev-vdW-DF2 and optB88-vdW are close kin, so their agreement shows little. Gases are ideal, with their translation, rigid rotation, symmetry number and spin. Calculated vibrations are r²SCAN+rVV10's harmonic ones, of the whole molecule and of the surface's light atoms that it engages. A small imaginary one counts as real, and any under 50 cm⁻¹ is raised to that. Vibrations from the clean face are r²SCAN+rVV10's harmonic ones for the same sort of state without the inhibitor, so they leave out any entropy that crowding takes. Estimated vibrations come from a rule of ours, which turns a gas's rigid motions into soft vibrations and is fitted to calculated ones, so their prefactors are only typical ones. On 919 calculated states, most of them outside that fit, it misses the free energy's thermal part by 12% on average (about 13-fold in a rate at 280 °C), and by far more with bulky ligands, so it's shifted to match a like calculated state where there is one. Every site is taken to cover 0.2 nm², to match the calculated one, to ignore its neighbours and to trap each molecule that strikes it while it's empty. Desorption follows from that by detailed balance. “At once” marks a constant over kT/h, about 10¹³ s⁻¹, where this theory fails and no spread is given. A reaction's rate is how fast an unreacted site is converted for good, if that were its only reaction. A product can fall back until its by-product leaves, or until a further step uses it up, which is assumed to take a second. Only the time that a site spends unreacted is counted, so a rate can exceed that step's. A reaction with no barrier, whose product lies below the bound molecule, is taken straight from the gas, with no wait as that molecule, so its rate is an upper limit. A layer's group that leaves as a molecule counts as lost only once it's in the gas. An H atom that splits off an arriving molecule on a metal is assumed not to return. The rate includes the wait for a molecule, so it can't exceed the collisions, and methods that all reach that limit may still differ on the barrier. Tunnelling, other conformers and a weakly bound molecule's free gliding are left out, so the spread isn't the whole error. These are single steps on an ideal face, and not rates of growth.", "celsius": [250, 400, 550], "pressures_Pa": {"precursor": 10, "inhibitor": 100, "co-reactant": 100}}, "surfaces": {"Mo(110)": {"is": "bare Mo(110)", "work_function_eV": {"r²SCAN+rVV10": 4.74}}, "HfO₂": {"is": "amorphous HfO₂ with 6.7 OH per nm²", "note": "This is one patch of 1.2 nm² of one glass, whose sites differ from each other and from other patches'.", "slab's_band_edges_from_the_vacuum_eV": {"r²SCAN+rVV10": {"highest_filled": -5.69, "lowest_empty": -1.4}, "HSE06-D3(BJ)": {"highest_filled": -6.39, "lowest_empty": -1.07}}}}, "precursor_on_the_clean_surfaces": {"Mo(110)": {"cell": "1.12 nm², 64 atoms before the gas, 3×3 k-points and 540 eV", "doubts": ["Some of these results are doubtful; see the notes after them."], "whole_molecule": {"held_by": "4 bonds between its Mo and the face's Mo, 4 bonds between its O and the face's Mo and 5 bonds between its Cl and the face's Mo", "shortest_distances_Å": {"its Mo to the face's Mo": 2.39, "its O to the face's Mo": 1.91, "its Cl to the face's Mo": 2.51}, "its_most_stretched_bond": "Mo–Cl, by 27%", "bader_charge_of_the_bound_molecule_e": -2.42, "binding_energy_eV": {"r²SCAN+rVV10": -5.06, "rev-vdW-DF2": -4.54, "optB88-vdW": -4.52, "spread": "0.54 eV (11%)"}, "vibrations": "calculated", "desorption": {"log10_prefactor_per_second_at_400_C": 17.6, "log10_rate_constant_per_second": {"r²SCAN+rVV10": [-30.1, -19.5, -12.7], "rev-vdW-DF2": [-25.1, -15.5, -9.5], "optB88-vdW": [-24.9, -15.4, -9.4], "spread": [5.2, 4.1, 3.3]}}}, "fastest_reaction_by_r²SCAN+rVV10_at_400_C": {"equation": "MoO₂Cl₂ → MoO₂Cl* + Cl*", "doubts": ["Some of these results are doubtful; see the notes after them."], "sort": "scission of its Mo–Cl bond", "bader_charge_of_the_gas's_atoms_at_its_end_e": -2.71, "reaction_energy_eV": {"r²SCAN+rVV10": -5.98, "rev-vdW-DF2": -5.35, "optB88-vdW": -5.3, "spread": "0.68 eV (11%)"}, "vibrations": "calculated", "notes_on_the_results": {"doubts": ["No barrier was found on the path to its product, so its rate is an upper limit.", "Its reaction energy is that of a lower form of the product, to which no way was calculated."]}}, "log10_rate_of_the_fastest_reaction_per_site_per_second": {"r²SCAN+rVV10": [4.2, 4.2, 4.1], "rev-vdW-DF2": [4.2, 4.2, 4.1], "optB88-vdW": [4.2, 4.2, 4.1], "spread": [0.0, 0.0, 0.0]}, "other_reactions": [{"equation": "MoO₂Cl₂ → MoOCl* + O* + Cl*, in which further bonds part too", "doubts": ["Some of these results are doubtful; see the notes after them."], "r²SCAN+rVV10": {"reaction_energy_eV": -6.15}, "notes_on_the_results": {"doubts": ["Another proposed path, which might be lower, came to nothing in DFT.", "One of its bonds parts where no saddle was located, so its saddle is that of another stage.", "Bonds other than its own changed too, and the energies include that."]}}], "notes_on_the_results": {"doubts": ["The bound molecule has a bond far longer than in the gas (Mo–Cl, by 27%), so it's only loosely called whole.", "The single point of the bound molecule has a force of 0.18 eV/Å, where the run that made its structure had 0.02. That run had no spin, and the single point has moments."]}}, "HfO₂": {"cell": "1.19 nm², 105 atoms before the gas, 1×1 k-points and 540 eV", "doubts": ["Some of these results are doubtful; see the notes after them."], "whole_molecule": {"held_by": "2 bonds between its Mo and the face's O, 1 bond between its O and the face's Hf, 1 hydrogen bond between its Cl and the face's H and 1 hydrogen bond between its O and the face's H", "shortest_distances_Å": {"its Mo to the face's O": 2.07, "its O to the face's Hf": 2.21, "its Cl to the face's H": 2.14}, "its_most_stretched_bond": "Mo–Cl, by 9%", "bader_charge_of_the_bound_molecule_e": -0.22, "binding_energy_eV": {"r²SCAN+rVV10": -1.92, "rev-vdW-DF2": -1.5, "optB88-vdW": -1.7, "HSE06-D3(BJ)": -1.88, "ωB97M-V": -1.86, "spread": "0.42 eV (22%)"}, "vibrations": "calculated", "desorption": {"log10_prefactor_per_second_at_400_C": 18.1, "log10_rate_constant_per_second": {"r²SCAN+rVV10": [0.8, 4.7, 7.1], "rev-vdW-DF2": [4.8, 7.8, 9.7], "optB88-vdW": [3.0, 6.4, 8.5], "HSE06-D3(BJ)": [5.0, 7.4], "ωB97M-V": [1.4, 5.1, 7.5]}}}, "fastest_reaction_by_r²SCAN+rVV10_at_400_C": {"equation": "O–H* + MoO₂Cl₂ → O–MoO₂Cl* + HCl", "doubts": ["Some of these results are doubtful; see the notes after them."], "sort": "exchange of its Cl with the face's O–H", "lengths_at_its_top_Å": {"O–H, parting": 1.37, "H–Cl, forming": 1.44, "Mo–O, forming": 1.89}, "barrier_eV": {"r²SCAN+rVV10": 0.59, "rev-vdW-DF2": 0.48, "optB88-vdW": 0.54, "HSE06-D3(BJ)": 0.46, "ωB97M-V": 0.71, "spread": "0.25 eV (42%)"}, "reaction_energy_with_the_by_product_in_the_gas_eV": {"r²SCAN+rVV10": -1.02, "rev-vdW-DF2": -0.77, "optB88-vdW": -0.89, "HSE06-D3(BJ)": -1.1, "ωB97M-V": -1.01, "spread": "0.33 eV (32%)"}, "the_same_with_the_product_settled_to_a_lower_form_which_the_rates_do_not_use_eV": {"r²SCAN+rVV10": -1.22, "rev-vdW-DF2": -0.93, "optB88-vdW": -1.05, "HSE06-D3(BJ)": -1.31, "ωB97M-V": -1.21, "spread": "0.38 eV (31%)"}, "desorption_barrier_of_the_by_product_eV": {"r²SCAN+rVV10": 0.36, "rev-vdW-DF2": 0.33, "optB88-vdW": 0.36, "HSE06-D3(BJ)": 0.38, "ωB97M-V": 0.28, "spread": "0.10 eV (28%)"}, "vibrations": "calculated", "log10_prefactor_per_second_at_400_C": 12.4, "notes_on_the_results": {"doubts": ["An approximate top stands in for its transition state, so its rate is rough.", "Its top is a saddle that a separate search of ours found, and wasn't converged again here."]}}, "log10_rate_of_the_fastest_reaction_per_site_per_second": {"r²SCAN+rVV10": [4.2, 4.2, 4.1], "rev-vdW-DF2": [4.2, 4.2, 4.0], "optB88-vdW": [4.2, 4.2, 4.1], "HSE06-D3(BJ)": [4.2, 4.2, 4.1], "ωB97M-V": [4.2, 4.2, 4.1], "spread": [0.0, 0.0, 0.1]}, "other_reactions": [{"equation": "MoO₂Cl₂ → MoO₂Cl* + Cl*", "doubts": ["Some of these results are doubtful; see the notes after them."], "r²SCAN+rVV10": {"reaction_energy_eV": -1.87}, "notes_on_the_results": {"doubts": ["At 400 °C its product mostly falls back.", "One of its bonds parts where no saddle was located, so its saddle is that of another stage.", "Its saddle is very loose, or another motion's."]}}, {"equation": "O–H* + MoO₂Cl₂ → O–MoOCl₂(OH)*", "doubts": ["Some of these results are doubtful; see the notes after them."], "r²SCAN+rVV10": {"reaction_energy_eV": -1.96}, "notes_on_the_results": {"doubts": ["At 400 °C its product mostly falls back.", "Its reaction energy is that of a lower form of the product, to which no way was calculated."]}}], "notes_on_the_results": {"doubts": ["D3's coefficients for Mo switch near these structures, by a step of about 0.09 eV for each such atom, so HSE06-D3(BJ)'s values are less sure."]}}}, "inhibitor_on_the_clean_surfaces": {"Mo(110)": {"cell": "1.12 nm², 64 atoms before the gas, 3×3 k-points and 510 eV", "whole_molecule": {"held_by": "10 bonds between its C and the face's Mo and 1 bond between its N and the face's Mo", "shortest_distances_Å": {"its C to the face's Mo": 2.2, "its N to the face's Mo": 2.3}, "its_most_stretched_bond": "C–C, by 5%", "bader_charge_of_the_bound_molecule_e": -0.97, "binding_energy_eV": {"r²SCAN+rVV10": -3.47, "rev-vdW-DF2": -3.16, "optB88-vdW": -2.94, "spread": "0.53 eV (15%)"}, "vibrations": "calculated", "desorption": {"log10_prefactor_per_second_at_400_C": 18.8, "log10_rate_constant_per_second": {"r²SCAN+rVV10": [-14.3, -6.9, -2.2], "rev-vdW-DF2": [-11.3, -4.6, -0.3], "optB88-vdW": [-9.2, -2.9, 1.0], "spread": [5.1, 4.0, 3.2]}}}, "fastest_reaction_by_r²SCAN+rVV10_at_400_C": {"equation": "aniline → NHPh* + H*, by N–H scission", "doubts": ["Some of these results are doubtful; see the notes after them."], "sort": "scission of its N–H bond", "lengths_at_its_top_Å": {"N–H, parting": 1.4}, "bader_charge_of_the_gas's_atoms_at_its_end_e": -1.69, "barrier_eV": {"r²SCAN+rVV10": 0.92, "rev-vdW-DF2": 0.9, "optB88-vdW": 0.92, "spread": "0.02 eV (2%)"}, "top_eV": {"r²SCAN+rVV10": -2.55, "rev-vdW-DF2": -2.26, "optB88-vdW": -2.02, "spread": "0.53 eV (21%)"}, "reaction_energy_eV": {"r²SCAN+rVV10": -3.72, "rev-vdW-DF2": -3.34, "optB88-vdW": -3.16, "spread": "0.56 eV (15%)"}, "vibrations": "calculated", "log10_prefactor_per_second_at_400_C": 13.5, "notes_on_the_results": {"doubts": ["By r²SCAN+rVV10 at 400 °C its H could return within a second, so its rate holds only if that H is carried off.", "Its reaction energy is that of a lower form of the product, to which no way was calculated."]}}, "log10_rate_of_the_fastest_reaction_per_site_per_second": {"r²SCAN+rVV10": [5.3, 5.3, 5.3], "rev-vdW-DF2": [5.3, 5.3, 5.3], "optB88-vdW": [5.3, 5.3, 5.3], "spread": [0.0, 0.0, 0.0]}, "other_reactions": [{"equation": "aniline → C₆H₆N* + H*, by C–H scission", "r²SCAN+rVV10": {"reaction_energy_eV": -3.48}}]}, "HfO₂": {"cell": "1.19 nm², 105 atoms before the gas, 1×1 k-points and 540 eV", "whole_molecule": {"held_by": "1 bond between its N and the face's Hf and 1 hydrogen bond between its H and the face's O", "shortest_distances_Å": {"its N to the face's Hf": 2.45, "its H to the face's O": 1.93}, "bader_charge_of_the_bound_molecule_e": 0.05, "binding_energy_eV": {"r²SCAN+rVV10": -1.4, "rev-vdW-DF2": -1.18, "optB88-vdW": -1.42, "HSE06-D3(BJ)": -1.54, "ωB97M-V": -1.5, "spread": "0.36 eV (26%)"}, "vibrations": "calculated", "desorption": {"log10_prefactor_per_second_at_400_C": 18.1, "log10_rate_constant_per_second": {"r²SCAN+rVV10": [6.0, 8.7, 10.4], "rev-vdW-DF2": [8.1, 10.3, 11.7], "optB88-vdW": [5.8, 8.6, 10.3], "HSE06-D3(BJ)": [4.7, 7.7, 9.6], "ωB97M-V": [5.1, 8.0, 9.8], "spread": [3.4, 2.6, 2.1]}}}, "fastest_reaction_by_r²SCAN+rVV10_at_400_C": {"equation": "OH* + aniline → NHPh* + H₂O", "sort": "condensation of its N–H with the face's O–H group", "lengths_at_its_top_Å": {"N–H, parting": 1.44, "H–O, forming": 1.11, "Hf–N, forming": 2.28}, "barrier_eV": {"r²SCAN+rVV10": 1.07, "rev-vdW-DF2": 1.0, "optB88-vdW": 1.08, "HSE06-D3(BJ)": 1.08, "ωB97M-V": 1.2, "spread": "0.20 eV (19%)"}, "top_eV": {"r²SCAN+rVV10": -0.33, "rev-vdW-DF2": -0.18, "optB88-vdW": -0.34, "HSE06-D3(BJ)": -0.45, "ωB97M-V": -0.29, "spread": "0.27 eV (82%)"}, "reaction_energy_with_the_by_product_in_the_gas_eV": {"r²SCAN+rVV10": 0.28, "rev-vdW-DF2": 0.39, "optB88-vdW": 0.29, "HSE06-D3(BJ)": 0.1, "ωB97M-V": 0.25, "spread": "0.29 eV (104%)"}, "desorption_barrier_of_the_by_product_eV": {"r²SCAN+rVV10": 0.63, "rev-vdW-DF2": 0.58, "optB88-vdW": 0.65, "HSE06-D3(BJ)": 0.58, "ωB97M-V": 0.6, "spread": "0.07 eV (11%)"}, "vibrations": "calculated", "log10_prefactor_per_second_at_400_C": 13.3}, "log10_rate_of_the_fastest_reaction_per_site_per_second": {"r²SCAN+rVV10": [2.0], "rev-vdW-DF2": [0.3, 1.0, 1.2], "optB88-vdW": [1.1, 1.8, 2.0], "HSE06-D3(BJ)": [2.4, 3.2, 2.9], "ωB97M-V": [1.2, 2.0]}, "other_reactions": [{"equation": "aniline → aniline*, which only swaps a proton with the face", "doubts": ["Some of these results are doubtful; see the notes after them."], "r²SCAN+rVV10": {"reaction_energy_eV": -1.37}, "notes_on_the_results": {"doubts": ["At 400 °C its product mostly falls back.", "Its saddle is very loose, or another motion's.", "Bonds other than its own changed too, and the energies include that.", "Its product is the whole molecule again, so its energy is no scission's, and its rate is only that of the swap."]}}]}}, "inhibitor_layers": {"Mo(110)": {"form": "a layer of C₆H₆N from aniline, held by N–Mo and C–Mo bonds (aniline → C₆H₆N* + ½ H₂)", "molecules_in_the_cell": 4, "molecules_per_nm2": 2.6, "height_Å": 2.8, "bonds_to_the_face": {"N–Mo": {"for_each_molecule": 2.2, "mean_Å": 2.29}, "C–Mo": {"for_each_molecule": 9.5, "mean_Å": 2.43}}, "share_of_the_face_hidden_from_above": 0.93, "widest_opening_from_above_Å": 1.1, "widest_opening_with_one_missing_Å": 4.7, "energy_of_adding_the_first_eV": {"r²SCAN+rVV10": -3.3, "rev-vdW-DF2": -3.06, "optB88-vdW": -2.84, "spread": "0.46 eV (14%)"}, "loss_by_H₂": {"equation": "C₆H₆N* + H₂ → aniline + H*", "doubts": ["Some of these results are doubtful; see the notes after them."], "top_eV": {"r²SCAN+rVV10": 1.12, "rev-vdW-DF2": 1.14, "optB88-vdW": 1.23, "spread": "0.11 eV (10%)"}, "note": "In r²SCAN+rVV10 its top is crossed far faster than this, and the rate is set by the escape of what leaves.", "reaction_energy_with_the_by_product_adsorbed_eV": {"r²SCAN+rVV10": -0.27, "rev-vdW-DF2": -0.11, "optB88-vdW": -0.04, "spread": "0.23 eV (85%)"}, "reaction_energy_with_the_by_product_in_the_gas_eV": {"r²SCAN+rVV10": 2.42, "rev-vdW-DF2": 2.2, "optB88-vdW": 2.02, "spread": "0.40 eV (17%)"}, "the_same_with_the_product_settled_to_a_lower_form_which_the_rates_do_not_use_eV": {"r²SCAN+rVV10": 2.03, "rev-vdW-DF2": 1.83, "optB88-vdW": 1.66, "spread": "0.37 eV (18%)"}, "vibrations": "calculated", "notes_on_the_results": {"doubts": ["A stretch of its way has no located saddle, and a higher one may lie there.", "One of its bonds parts where no saddle was located, so its saddle is that of another stage.", "The layer is crowded, in that its weakest molecule gains 0.5 eV less than a lone one in r²SCAN+rVV10. Any one molecule's loss can relieve that, so a fast loss may only thin the layer."]}}}, "HfO₂": {"form": "a layer of C₆H₆N from aniline, held by N–Hf bonds, in place of some of the face's OH (aniline + OH* → C₆H₆N* + H₂O)", "molecules_in_the_cell": 5, "molecules_per_nm2": 4.2, "height_Å": 4.2, "bonds_to_the_face": {"N–Hf": {"for_each_molecule": 1.6, "mean_Å": 2.26}}, "share_of_the_face_hidden_from_above": 0.95, "widest_opening_from_above_Å": 1.2, "widest_opening_with_one_missing_Å": 2.3, "face's_protons_left_in_the_cell": {"O–H": 3}, "energy_of_adding_the_first_eV": {"r²SCAN+rVV10": 0.23, "rev-vdW-DF2": 0.34, "optB88-vdW": 0.24, "HSE06-D3(BJ)": 0.04, "ωB97M-V": 0.19, "spread": "0.30 eV (130%)"}, "loss_by_heat": {"equation": "C₆H₆N* + H* → aniline", "doubts": ["Some of these results are doubtful; see the notes after them."], "top_eV": {"r²SCAN+rVV10": 0.67, "rev-vdW-DF2": 0.63, "optB88-vdW": 0.62, "HSE06-D3(BJ)": 0.66, "ωB97M-V": 0.67, "spread": "0.05 eV (7%)"}, "reaction_energy_with_the_by_product_in_the_gas_eV": {"r²SCAN+rVV10": 1.11, "rev-vdW-DF2": 0.84, "optB88-vdW": 1.06, "HSE06-D3(BJ)": 1.26, "ωB97M-V": 1.13, "spread": "0.42 eV (38%)"}, "vibrations": "calculated and estimated", "log10_rate_per_molecule_per_second": {"r²SCAN+rVV10": [4.8, 7.6, 9.0], "rev-vdW-DF2": [6.7, 8.4, 9.4], "optB88-vdW": [4.2, 7.2, 9.0], "HSE06-D3(BJ)": [3.6, 6.8, 8.6], "ωB97M-V": [3.7, 6.9, 8.7], "spread": [3.1, 1.6, 0.8]}, "notes_on_the_results": {"doubts": ["A stretch of its way has no located saddle, and a higher one may lie there.", "Its top has no imaginary vibration among the atoms that were moved, so it's very flat, or needs more of the face to move.", "The layer is crowded, in that its weakest molecule gains 0.5 eV less than a lone one in r²SCAN+rVV10. Any one molecule's loss can relieve that, so a fast loss may only thin the layer."]}}, "loss_by_H₂": {"equation": "C₆H₆N* + H₂ → aniline + H*", "doubts": ["Some of these results are doubtful; see the notes after them."], "top_eV": {"r²SCAN+rVV10": 0.98, "rev-vdW-DF2": 1.0, "optB88-vdW": 1.02, "HSE06-D3(BJ)": 0.96, "ωB97M-V": 1.02, "spread": "0.06 eV (6%)"}, "reaction_energy_with_the_by_product_in_the_gas_eV": {"r²SCAN+rVV10": 1.56, "rev-vdW-DF2": 1.39, "optB88-vdW": 1.67, "HSE06-D3(BJ)": 1.59, "ωB97M-V": 1.56, "spread": "0.28 eV (18%)"}, "vibrations": "calculated", "notes_on_the_results": {"doubts": ["A path with a saddle 0.15 eV lower was passed over, for its poorer product or its other stages.", "The layer is crowded, in that its weakest molecule gains 0.5 eV less than a lone one in r²SCAN+rVV10. Any one molecule's loss can relieve that, so a fast loss may only thin the layer."]}}, "notes_on_the_results": {"doubts": ["At 200 °C, with the inhibitor at 100 Pa and what it gives off at 0.1 Pa, this layer's free energy is about 1.2 eV a cell above that of the clean face, by r²SCAN+rVV10 and a lone molecule's thermal terms. So it would fill only with more of the inhibitor, or less of that gas."]}}}, "precursor_on_a_full_layer": {"Mo(110)": {"cell": "1.54 nm², with 140 atoms in the slab and its layer, 2×2 k-points and a cutoff of 540 eV", "doubts": ["Some of these results are doubtful; see the notes after them."], "whole_molecule": {"held_by": "the charge that it has traded with the surface, with hydrogen bonding of its O to an inhibitor's H", "shortest_distances_Å": {"its O to an inhibitor's H": 1.97}, "height_of_its_Mo_above_the_undisturbed_layer's_highest_heavy_atom_Å": 2.9, "bader_charge_of_the_bound_molecule_e": -0.64, "binding_energy_eV": {"r²SCAN+rVV10": -1.15, "rev-vdW-DF2": -0.97, "optB88-vdW": -1.16, "spread": "0.19 eV (17%)"}, "vibrations": "estimated", "desorption": {"log10_prefactor_per_second_at_400_C": 16.4, "log10_rate_constant_per_second": {"r²SCAN+rVV10": [6.7, 8.9, 10.3], "rev-vdW-DF2": [8.4, 10.2, 11.3], "optB88-vdW": [6.6, 8.8, 10.2], "spread": [1.8, 1.4, 1.1]}}}, "fastest_reaction_by_r²SCAN+rVV10_at_400_C": {"equation": "[C₆H₅N]H* + MoO₂Cl₂ → [C₆H₅N]MoO₂Cl* + HCl, where the inhibitor's group is in square brackets", "sort": "an attack at the inhibitor's own N–H", "lengths_at_its_top_Å": {"N–H, parting": 1.59, "H–Cl, forming": 1.43, "Mo–N, forming": 1.98}, "barrier_eV": {"r²SCAN+rVV10": 1.6, "rev-vdW-DF2": 1.59, "optB88-vdW": 1.64, "spread": "0.05 eV (3%)"}, "top_eV": {"r²SCAN+rVV10": 0.45, "rev-vdW-DF2": 0.62, "optB88-vdW": 0.48, "spread": "0.17 eV (38%)"}, "reaction_energy_with_the_by_product_in_the_gas_eV": {"r²SCAN+rVV10": 0.08, "rev-vdW-DF2": 0.19, "optB88-vdW": 0.11, "spread": "0.11 eV"}, "desorption_barrier_of_the_by_product_eV": {"r²SCAN+rVV10": 0.6, "rev-vdW-DF2": 0.52, "optB88-vdW": 0.55, "spread": "0.08 eV (13%)"}, "vibrations": "estimated", "log10_prefactor_per_second_at_400_C": 11.5}, "log10_rate_of_the_fastest_reaction_per_site_per_second": {"r²SCAN+rVV10": [-3.3, -5.0, -4.3], "rev-vdW-DF2": [-7.8, -6.3, -5.3], "optB88-vdW": [-6.5, -5.3, -4.5], "spread": [4.5, 1.0]}, "other_reactions": [{"equation": "MoO₂Cl₂ → MoOCl₂* + O*", "doubts": ["Some of these results are doubtful; see the notes after them."], "r²SCAN+rVV10": {"top_eV": -1.02}, "notes_on_the_results": {"doubts": ["At 400 °C its product mostly falls back.", "The search moved inhibitors by up to 1.8 Å across the face, and the energies include that. No barrier to those moves was calculated, so the layer may block more than this shows."]}}], "notes_on_the_results": {"doubts": ["The bound precursor is partly or wholly an ion, with no bond to the face or the layer. Such ions repel, so this binding holds only for about one to a cell, and doesn't show that they would fill the sites. No hybrid checked that transfer of charge, which semilocal functionals tend to overstate."]}}, "HfO₂": {"note": "These take the layer as given, though r²SCAN+rVV10 doesn't show it to stay at 250 or 400 or 550 °C.", "cell": "1.19 nm², with 160 atoms in the slab and its layer, 1×1 k-points and a cutoff of 540 eV", "doubts": ["Some of these results are doubtful; see the notes after them."], "not_searched": ["The clean face's reaction O–H* + MoO₂Cl₂ → O–MoOCl₂(OH)* wasn't searched here."], "whole_molecule": {"held_by": "hydrogen bonding of its O to an inhibitor's H", "shortest_distances_Å": {"its O to an inhibitor's H": 2.2}, "height_of_its_Mo_above_the_undisturbed_layer's_highest_heavy_atom_Å": -0.7, "bader_charge_of_the_bound_molecule_e": -0.09, "binding_energy_eV": {"r²SCAN+rVV10": -0.51, "rev-vdW-DF2": -0.35, "optB88-vdW": -0.58, "HSE06-D3(BJ)": -0.58, "spread": "0.23 eV (45%)"}, "vibrations": "estimated", "desorption": {"log10_rate_constant_per_second": {"r²SCAN+rVV10": [12.8, "at once", "at once"], "rev-vdW-DF2": ["at once", "at once", "at once"], "optB88-vdW": [12.2, "at once", "at once"], "HSE06-D3(BJ)": [12.2, "at once", "at once"]}}}, "fastest_reaction_by_r²SCAN+rVV10_at_400_C": {"doubts": ["Some of these results are doubtful; see the notes after them."], "sort": "exchange of its Cl with the face's O–H", "lengths_at_its_top_Å": {"O–H, parting": 1.41, "H–Cl, forming": 1.42, "Mo–O, forming": 1.82}, "barrier_eV": {"r²SCAN+rVV10": 0.57, "rev-vdW-DF2": 0.69, "optB88-vdW": 0.66, "HSE06-D3(BJ)": 0.83, "spread": "0.26 eV (46%)"}, "top_eV": {"r²SCAN+rVV10": 0.05, "rev-vdW-DF2": 0.34, "optB88-vdW": 0.08, "HSE06-D3(BJ)": 0.24, "spread": "0.29 eV"}, "reaction_energy_with_the_by_product_in_the_gas_eV": {"r²SCAN+rVV10": 0.06, "rev-vdW-DF2": 0.25, "optB88-vdW": 0.05, "HSE06-D3(BJ)": 0.14, "spread": "0.20 eV"}, "vibrations": "calculated and from the clean face and estimated", "log10_prefactor_per_second_at_400_C": 10.7, "notes_on_the_results": {"doubts": ["Its saddle wasn't followed down to the reactants and the products.", "In the learned potential its products didn't keep the equation's bonds while they lay together on the surface, so only their energy apart is given.", "Other bonds changed too, or an inhibitor was pushed up, and the energies include that."]}}, "log10_rate_of_the_fastest_reaction_per_site_per_second": {"r²SCAN+rVV10": [-2.1, -2.1, -2.0], "rev-vdW-DF2": [-4.9, -4.2, -3.8], "optB88-vdW": [-2.4, -2.3, -2.2], "HSE06-D3(BJ)": [-4.0, -3.5, -3.2], "spread": [2.8, 2.1, 1.8]}, "other_reactions": [{"doubts": ["Some of these results are doubtful; see the notes after them."], "notes_on_the_results": {"doubts": ["At 400 °C its product mostly falls back.", "Its saddle wasn't followed down to the reactants and the products."]}}, {"doubts": ["Some of these results are doubtful; see the notes after them."], "r²SCAN+rVV10": {"top_eV": 0.21, "reaction_energy_with_the_by_product_in_the_gas_eV": -0.16}, "notes_on_the_results": {"doubts": ["Its saddle wasn't followed down to the reactants and the products.", "Its saddle is so flat that the precursor's and the reacting atoms' vibrations show no unstable mode, so it may be only a shoulder.", "Other bonds changed too, or an inhibitor was pushed up, and the energies include that."]}}], "notes_on_the_results": {"doubts": ["D3's coefficients for Mo switch near these structures, by a step of about 0.15 eV for each such atom, so HSE06-D3(BJ)'s values are less sure."]}}}, "precursor_on_a_layer_with_one_molecule_missing": {"Mo(110)": {"cell": "1.54 nm², with 127 atoms in the slab and its layer, 2×2 k-points and a cutoff of 540 eV", "not_searched": ["No further reaction was searched, since in the learned potential the precursor reacts freely with the face itself."], "whole_molecule": {"held_by": "bonding of its Mo to the face's Mo, bonding of its O to the face's Mo and bonding of its Cl to the face's Mo", "shortest_distances_Å": {"its Mo to the face's Mo": 2.38, "its O to the face's Mo": 2.07}, "height_of_its_Mo_above_the_undisturbed_layer's_highest_heavy_atom_Å": -0.3, "bader_charge_of_the_bound_molecule_e": -2.29, "binding_energy_eV": {"r²SCAN+rVV10": -5.66, "rev-vdW-DF2": -5.1, "optB88-vdW": -5.16, "spread": "0.56 eV (10%)"}, "vibrations": "estimated", "desorption": {"log10_prefactor_per_second_at_400_C": 18.2, "log10_rate_constant_per_second": {"r²SCAN+rVV10": [-35.3, -23.4, -15.8], "rev-vdW-DF2": [-29.9, -19.2, -12.4], "optB88-vdW": [-30.5, -19.6, -12.8], "spread": [5.4, 4.2, 3.4]}}}, "fastest_reaction_by_r²SCAN+rVV10_at_400_C": {"equation": "MoO₂Cl₂ → MoO₂Cl* + Cl*", "doubts": ["Some of these results are doubtful; see the notes after them."], "sort": "scission of its Mo–Cl bond", "lengths_at_its_top_Å": {"Mo–Cl, parting": 2.71}, "barrier_eV": {"r²SCAN+rVV10": 0.11, "rev-vdW-DF2": 0.15, "optB88-vdW": 0.15, "spread": "0.04 eV (36%)"}, "top_eV": {"r²SCAN+rVV10": -5.55, "rev-vdW-DF2": -4.96, "optB88-vdW": -5.02, "spread": "0.59 eV (11%)"}, "reaction_energy_eV": {"r²SCAN+rVV10": -5.62, "rev-vdW-DF2": -5.02, "optB88-vdW": -5.02, "spread": "0.60 eV (11%)"}, "vibrations": "from the clean face and estimated", "log10_prefactor_per_second_at_400_C": 13.2, "notes_on_the_results": {"doubts": ["By r²SCAN+rVV10 at 400 °C its product mostly falls back, so its rate rests on the assumed further step, and would be higher if that is quicker, as when its parts move apart on the metal or one of them desorbs."]}}, "log10_rate_of_the_fastest_reaction_per_site_per_second": {"r²SCAN+rVV10": [-0.4, -0.3, -0.3], "rev-vdW-DF2": [-0.8, -0.6, -0.5], "optB88-vdW": [-1.0, -0.8]}}, "HfO₂": {"note": "These take the layer as given, though r²SCAN+rVV10 doesn't show it to stay at 250 or 400 or 550 °C.", "cell": "1.19 nm², with 149 atoms in the slab and its layer, 1×1 k-points and a cutoff of 540 eV", "doubts": ["Some of these results are doubtful; see the notes after them."], "not_searched": ["The clean face's reaction O–H* + MoO₂Cl₂ → O–MoOCl₂(OH)* wasn't searched here.", "The products of scission of its Mo–Cl bond were only the bound precursor, with a bridging ligand."], "whole_molecule": {"held_by": "bonding of its Mo to the face's O, bonding of its O to the face's Hf and bonding of its Cl to the face's Hf", "shortest_distances_Å": {"its Mo to the face's O": 2.04, "its O to the face's Hf": 2.38}, "height_of_its_Mo_above_the_undisturbed_layer's_highest_heavy_atom_Å": -4.0, "bader_charge_of_the_bound_molecule_e": -0.22, "binding_energy_eV": {"r²SCAN+rVV10": -1.29, "rev-vdW-DF2": -0.87, "optB88-vdW": -1.14, "HSE06-D3(BJ)": -1.29, "spread": "0.42 eV (33%)"}, "vibrations": "estimated", "desorption": {"log10_prefactor_per_second_at_400_C": 18.3, "log10_rate_constant_per_second": {"r²SCAN+rVV10": [6.0, 8.7, 10.5], "rev-vdW-DF2": [10.0, 11.9, 13.0], "optB88-vdW": [7.4, 9.8, 11.4], "HSE06-D3(BJ)": [6.0, 8.8, 10.5], "spread": [4.0, 3.2, 2.5]}}}, "fastest_reaction_by_r²SCAN+rVV10_at_400_C": {"doubts": ["Some of these results are doubtful; see the notes after them."], "sort": "exchange of its Cl with the face's O–H", "lengths_at_its_top_Å": {"O–H, parting": 1.4, "H–Cl, forming": 1.44, "Mo–O, forming": 1.89}, "barrier_eV": {"r²SCAN+rVV10": 1.26, "rev-vdW-DF2": 1.03, "optB88-vdW": 1.05, "HSE06-D3(BJ)": 1.28, "spread": "0.25 eV (20%)"}, "top_eV": {"r²SCAN+rVV10": -0.03, "rev-vdW-DF2": 0.16, "optB88-vdW": -0.09, "HSE06-D3(BJ)": -0.01, "spread": "0.25 eV"}, "reaction_energy_with_the_by_product_in_the_gas_eV": {"r²SCAN+rVV10": -0.41, "rev-vdW-DF2": -0.22, "optB88-vdW": -0.4, "HSE06-D3(BJ)": -0.64, "spread": "0.42 eV (102%)"}, "vibrations": "calculated and from the clean face and estimated", "log10_prefactor_per_second_at_400_C": 13.2, "notes_on_the_results": {"doubts": ["Its own way in had a hump, which isn't counted, since in the learned potential another pose gets to the face more easily. No path between the two was searched.", "In DFT its products didn't keep the equation's bonds while they lay together on the surface, so only their energy apart is given.", "Other bonds changed too, or an inhibitor was pushed up, and the energies include that."]}}, "log10_rate_of_the_fastest_reaction_per_site_per_second": {"r²SCAN+rVV10": [-0.7, -0.8, -0.9], "rev-vdW-DF2": [-2.5, -2.2, -2.0], "optB88-vdW": [-0.1, -0.3, -0.5], "HSE06-D3(BJ)": [-0.9, -1.0, -1.0], "spread": [2.4, 1.5]}, "notes_on_the_results": {"doubts": ["Other bonds changed too, or an inhibitor was pushed up, and the energies include that.", "D3's coefficients for Mo switch near these structures, by a step of about 0.14 eV for each such atom, so HSE06-D3(BJ)'s values are less sure."]}}}, "comparison": {"about": "These are calculated steps on ideal slabs, and no forecast of whether or where a film grows, even where the methods agree. A rule that we built on such steps called 22 of 50 published cases of selective deposition rightly (44%), where always saying “no selectivity” gets 25. What follows comes from the same states as the rates above. The precursor's uptake is how often an empty site gains it for at least a second. Where the bound molecule stays that long, every collision is assumed to count, less any that a calculated saddle before that state turns back. Otherwise it's the collisions times the chance of its likeliest reaction that leaves its central atom there. It has a range where a product can fall back or carry that atom off, or where the whole molecule, if it ignored its neighbours, would fill most sites but leaves within a second, as the further step that uses that state up takes a second or no time. Where r²SCAN+rVV10 has a by-product leave within that second, its calculated exit is the further step, and gives no range. By our own criterion the inhibitor stays where a lone molecule takes the layer's form within 100 s at 100 Pa, and then can't return to the gas within a second. A form that loses an H to a metal, or an acidic one to a bare metallic nitride's N or a metal's adsorbed O (whose hop to the metal is assumed), stays instead unless it's over 0.2 eV uphill in free energy, with that H adsorbed or gone as H₂ at 0.1 Pa, and always where we lack the H's energy. The layer is then taken to be complete, unless heat removes one of its molecules, or takes one over the top of a scission on a metal (other than a β hydrogen's), within a second, which may only thin it, and the precursor then has no rate. Nor has it where a form that wouldn't last crosses such a top, or loses one of two fragments other than H, sooner than it returns to the gas. Otherwise, where no form stays the surface is taken to be clean, though a few molecules may still break there, and where only another form does, whose layer wasn't calculated, the precursor has no rate. A layer is full by our own cut-off on what a further molecule gains, and a missing molecule's site is as it was before the inhibitor came. Further bonds, cross-links and reactions of a molecule's leftover ligands are left out, and only a few sorts of loss were searched. A form that has given off a by-product is assumed not to return, though on a hydroxylated oxide it might, by taking a neighbouring OH's proton.", "the_inhibitor's_fate": {"Mo(110)": {"note": "These leave out its decomposition, which has no calculated rate.", "r²SCAN+rVV10": ["stays unless it decomposes", "stays unless it decomposes", "stays unless it decomposes"], "rev-vdW-DF2": ["stays unless it decomposes", "stays unless it decomposes", "stays unless it decomposes"], "optB88-vdW": ["stays unless it decomposes", "stays unless it decomposes", "stays unless it decomposes"]}, "HfO₂": {"r²SCAN+rVV10": ["thins or decomposes", "thins or decomposes", "thins or decomposes"], "rev-vdW-DF2": ["thins or decomposes", "thins or decomposes", "thins or decomposes"], "optB88-vdW": ["thins or decomposes", "thins or decomposes", "thins or decomposes"], "HSE06-D3(BJ)": ["thins or decomposes", "thins or decomposes", "thins or decomposes"], "ωB97M-V": ["thins or decomposes", "thins or decomposes", "thins or decomposes"]}}, "log10_of_the_precursor's_uptake_on_Mo(110)_over_that_on_HfO₂": {"without the inhibitor": {"r²SCAN+rVV10": [0.0, 0.0, 0.0], "rev-vdW-DF2": [0.0, 0.0, 0.1], "optB88-vdW": [0.0, 0.0, 0.0], "spread": [0.0, 0.0, 0.1]}}, "at_400_C": {"the inhibitor": "By r²SCAN+rVV10, on Mo(110) the inhibitor stays unless it decomposes, and on HfO₂ it thins or decomposes. On Mo(110) no rate is given for the layer's loss by heat. On HfO₂ heat removes a better-held molecule of the layer in very roughly 10^-8 s (C₆H₆N* + H* → aniline, +1.1 eV). What that leaves can differ from the calculated gap. The film's own surface is like Mo(110), so in this model further doses of the inhibitor would fare on the film as they do there.", "without the inhibitor": "By r²SCAN+rVV10, on Mo(110) the precursor binds by 5.1 eV and stays, and is assumed to be taken up at every collision, which is an upper limit, as any barrier on its way in is left out. On Mo(110) its bound state already has a bond far longer than in the gas, and so is partly reacted. On HfO₂ the precursor is taken up by reacting (O–H* + MoO₂Cl₂ → O–MoO₂Cl* + HCl), at very roughly 10^4 s⁻¹. On HfO₂ the top is approximate, so the rate is rough. Its calculated uptake is within tenfold on the two by all 3 methods. It's over 1 s⁻¹ on both by all 3 methods."}}}